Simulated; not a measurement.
{"formula": "MgZn7O8", "space_group": "P3m1", "property": "point defect", "of": {"defect": "interstitial Mg"}, "method": {"name": "r²SCAN supercell at one k-point, searched from several starting structures in PBEsol, corrected for its size, and set against HSE06's band edges", "program": "VASP 6.6.1, with our DFT code for the band edges and the permittivity, and pydefect 0.10.1 for the correction", "known_error": "This sort of defect wasn't checked systematically, but donors' levels deeper than 0.1 eV were 0.4 eV from measured ones on average, and anion vacancies' 0.6 eV; formation energies were 0.5 eV off for Schottky and Frenkel pairs, nearly all in halides, and a like calculation of neutral oxygen vacancies was 0.8 eV off."}, "notes": ["Charges from +2 to 0 were calculated, in a supercell of 96 atoms whose images lie 10.4 Å apart. There, at one mean-value k-point, away from Γ, VASP relaxed six defect structures with PBEsol, and then, with r²SCAN, the best at each charge that the defect held. A relaxation stops, often at its first step in the second functional, once it is predicted to gain under 4 meV more in the first or 8 meV in the second, and that gain is counted. One that runs out of steps may have up to 50 meV left. The size correction (after Kumagai and Oba) uses a static permittivity of 8.2 to 9.1 by axis.", "Only its likeliest places were calculated, so a lower one may have been missed. Only the nearest neighbours are listed, so longer bonds may be left out. HSE06 often makes so wide a gap too narrow, by a few tenths of an eV or, in the widest, by over 2 eV, so levels may lie further from one edge or both than is given, and one just inside the true gap may be missed. The edges' error also passes into the formation energies of charged states, and of those with a shallow or localised carrier.", "The remaining notes are on the crystal's structure and ground state.", "The gap of an oxide of Zn, Cd, In or tetravalent Sn in r²SCAN is often half the real one."], "caution": "Some of these results are doubtful; see the notes after them.", "values": {"host_band_gap_eV": 2.82, "stable_charges": [2, 1, 0], "further_charges_may_be_stable": true, "transition_levels": [{"charges": "+2/+1", "above_valence_band_eV": 2.64, "below_conduction_band_eV": 0.18, "kind": "shallow donor"}, {"charges": "+1/0", "above_valence_band_eV": 2.77, "below_conduction_band_eV": 0.04, "kind": "shallow donor"}], "formation_energy_with_fermi_level_at_valence_band_top_eV": {"+2": -1.95, "+1": 0.69, "0": 3.46}, "formation_energy_with_fermi_level_in_mid_gap_eV": 0.87, "growth_for_these_energies": {"favours_the_defect": "most", "chemical_potentials_from_elements_at_0_K_eV": {"Mg": -2.67}, "in_equilibrium_with": ["the phases into which the crystal would decompose, in its place", "elemental Zn", "solid MgO from the Materials Project"]}, "opposite_growth": {"chemical_potentials_from_elements_at_0_K_eV": {"Mg": -4.85}, "in_equilibrium_with": ["the phases into which the crystal would decompose, in its place", "O₂ gas at 1000 K and 1 bar", "solid ZnO from the Materials Project"], "adds_to_formation_energy_eV": 2.17}}, "structure": {"cell": {"a": 6.478, "c": 5.199}, "sites": [["Mg", "1a", 0, 0, 0], ["Zn", "1b", "1/3", "2/3", 0.4987], ["Zn", "3d", 0.5007, 0.4993, 0.998], ["Zn", "3d", 0.8332, 0.1668, 0.5005], ["O", "1a", 0, 0, 0.3792], ["O", "1b", "1/3", "2/3", 0.8799], ["O", "3d", 0.5001, 0.4999, 0.3796], ["O", "3d", 0.8342, 0.1658, 0.8809]], "relaxed_in": "r²SCAN", "starting_structure": "a calculated one from the Materials Project"}, "ground_state": {"method": "r²SCAN", "program": "our DFT code", "energy_above_hull_meV_per_atom": 12, "magnetic_order": "none"}, "notes_on_the_results": {"notes": ["Aligned by the mean electrostatic potential, HSE06's valence-band top lies 0.92 eV below r²SCAN's, and its conduction-band bottom 0.36 eV above r²SCAN's, whose gap is 1.54 eV with the supercell's settings. Unless it is said below, a deep level stays put while those edges move, so its depth changes by that edge's shift.", "The level (+2/+1) is shallow: no deeper state of its electron was found by a search that began in PBEsol, and a hydrogen-like model with a calculated band mass of 0.23 free-electron masses binds it by roughly 0.18 eV. The level (+1/0) is shallow: no deeper state of its electron was found by a search that began in PBEsol, and a hydrogen-like model with a calculated band mass of 0.23 free-electron masses binds it by roughly 0.044 eV.", "At a charge of +2, it has 6 O at 2.03 to 2.21 Å and 3 Zn at 2.44 Å.", "These energies put the crystal 12 meV per atom above its competing phases of other formulas, which is within the functional's error, so it is taken as level with them, which narrows the chemical potentials' range or fixes them. From its element at 0 K, whatever else that would form, it costs 2.67 eV less.", "No run was made at a negative charge, since the search stops where PBEsol shows no level of the defect's own for more electrons, so such a state isn't ruled out.", "O₂ is taken as no richer than at 1000 K and 1 bar, and all else is at 0 K. With the Fermi level less than 0.97 eV above the valence-band top its energy is below zero, so it would form until it had pushed the Fermi level back."]}, "run_times": {"this_property": ["Our DFT code, r²SCAN single point (16 atoms, 60 k-points): 10 s on 4 vCPUs (Intel Xeon 6975P-C).", "Our DFT code, HSE06 single point (16 atoms, 60 k-points): 25 s on 16 vCPUs (AMD EPYC).", "Our DFT code, r²SCAN single point with band energies (16 atoms, 150 k-points, bands at 4 k-points): 10 s on 4 vCPUs (AMD EPYC).", "Our DFT code, r²SCAN DFPT Γ-point phonons, permittivity and Born charges with their ground state (16 atoms, 150 k-points, further k-points of its own for the field's response): 1.8 min on 16 vCPUs (Intel Xeon).", "pydefect, finite-size charge corrections, 5 runs: 2 to 3 s each on 4 vCPUs, summing to 13 s.", "Its runs, timed or not, include those on the perfect crystal, and any on an element, but not those behind its hull of competing phases."]}}